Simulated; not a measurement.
{"material": "amorphous SiO₂/largely crystalline HfO₂ with an oxide layer of 50% La and 50% Sm", "family": "dipole layers between amorphous silica and largely crystalline hafnia", "design": {"dopant": "La", "codopant": "Sm", "share": 50}, "added_cations_1e14_per_cm2": {"La": 3.63, "Sm": 3.63}, "method": "Learned potentials made this structure. NEP89 quenched the two films, and PET-MAD relaxed them, and then, with every mass set to 25 u, melted the middle of the stack at 5000 K, held it at 3200 K for 4.5 ps, cooled it to 1400 K in 9 ps and then to 100 K, and relaxed it. r²SCAN in our DFT code at 500 eV (PAW, Γ point, dipole correction) then relaxed it for up to 12 steps, towards 0.12 eV/Å. Atoms tagged 0 stayed where the potentials put them, and those tagged 2 moved as one body. The undoped stacks' and crystalline oxides' values were calculated beforehand in our DFT code, with the same PAW files. A threshold shift is the vacuum step of a blank, which is the same stack with a layer of HfO₂, less this stack's. The learned potential is poor for open 4f shells, so it melted Y in place of Sm, and only the DFT relaxation tells the two apart. There Sm is trivalent, with its 4f electrons held in the core, so their levels are left out of the gap.", "check_against_measurements": "This method missed its check: for six elements, differences between mean shifts were 0.32 V off, where 0.25 was allowed and predicting no change gives 0.44. That supports a large change's direction, and not its size. The other quantities are unchecked. No measured shift was compared for Sm.", "limits": "There is no silicon channel, gate metal or fixed charge, and the layer was put at the interface by hand. The potentials have no explicit long-range electrostatics. PET-MAD's energies favour large dipoles more than r²SCAN's do, so it probably exaggerates differences between layers. The slab's free faces can set its gap. The melt's height is fixed by an assumed volume for each oxide, which the added thickness mostly repeats.", "note": "This is one small glass. Its step scatters from glass to glass by 0.6 to 1.2 V, depending on the layer, so only the mean of many is a prediction. A state's shares are as our DFT code divides it among the atoms, and another division would give other shares.", "caution": "Some of these results are doubtful; see the notes after them.", "zero_of_the_shifts": "The blank only adds HfO₂ to HfO₂, which should shift nothing, yet its vacuum step lies 0.26 ± 0.05 V from that of the stack with no layer, for an unknown cause. So the zero of these shifts is unsure by about that much, and those from the blank were mostly more negative than the measured ones.", "threshold_shift_of_all_cells_V": {"mean": -0.546, "standard_error": 0.072, "cells": 128, "mean_from_the_stack_with_no_layer": -0.282}, "r2SCAN": {"vacuum_step_hafnia_less_silica_eV": -0.448, "slab_gap_eV": 4.059, "highest_filled_state_shares": {"Si": 0.0, "O": 0.95, "Hf": 0.05, "La": 0.0, "Sm": 0.0}, "lowest_empty_state_shares": {"Si": 0.01, "O": 0.09, "Hf": 0.0, "La": 0.9, "Sm": 0.0}, "threshold_shift_V": -1.331, "largest_force_left_eV_per_angstrom": 0.064, "dopants": {"La": {"effective_coordination_number": 5.79, "oxygen_bond_angstrom": 2.445, "share_of_its_oxygens_on_Si": 0.43, "share_of_its_oxygens_on_Hf": 0.65}, "Sm": {"effective_coordination_number": 5.41, "oxygen_bond_angstrom": 2.329, "share_of_its_oxygens_on_Si": 0.39, "share_of_its_oxygens_on_Hf": 0.61}}, "Si_O_Si_bridges": 41, "oxygens_on_one_Si": 14, "O_O_bonds": 0}, "structure_from_the_learned_potentials": {"cell_angstrom": [10.5, 10.5, 29.0], "elements": "Si O O Si O O O O O O O O O O Si O O O O Si O Si O Si O O O Si O O Si O Si Si O O O O O Si O O Si Si Si Si Si O O O O O O Si Si O O O Si Si Si Si O O O O O O Si Si O O O O O Hf O O Hf Hf O O O Hf Hf O Hf O Hf O O Hf O O O O O O O O O O Hf Hf O Hf O Hf Hf Hf O O Hf O O O O O O O O Hf O O O O O O Hf O O Hf O Hf Hf O Hf O Hf Hf Hf O O O O O O O La La O O La O Sm Sm O La O Sm O O Sm O", "tags": "01100000110010110111111101010010011001101110101111100110110000110000011012222112121222122211122222122121112111112111221112112121122211112221212211111111111111111111", "positions_angstrom": [[5.218, 5.362, 7.804], [1.2, 6.128, 11.212], [8.23, 3.685, 9.171], [4.324, 3.213, 5.915], [1.137, 1.319, 5.731], [6.629, 0.207, 5.934], [0.399, 10.289, 7.885], [4.559, 6.758, 7.245], [2.672, 4.422, 9.788], [3.631, 4.999, 15.291], [2.836, 3.386, 5.273], [2.194, 7.564, 6.461], [0.67, 8.13, 9.882], [7.838, 1.337, 8.051], [1.671, 3.289, 9.169], [9.367, 6.055, 9.8], [4.456, 1.588, 6.044], [9.04, 9.394, 9.495], [6.248, 7.156, 11.529], [8.921, 10.21, 10.919], [5.519, 5.584, 9.366], [4.419, 9.832, 9.23], [3.473, 0.075, 10.335], [5.698, 2.901, 11.528], [0.028, 6.51, 5.313], [7.605, 9.546, 11.709], [10.154, 7.907, 7.466], [10.335, 6.886, 10.786], [5.563, 3.87, 5.039], [4.366, 4.037, 7.338], [2.953, 1.437, 11.167], [4.326, 9.26, 6.093], [7.028, 4.199, 5.741], [9.428, 4.72, 8.885], [9.636, 7.405, 12.085], [3.38, 8.829, 8.457], [7.637, 2.713, 5.949], [5.577, 9.054, 10.009], [4.146, 2.469, 11.354], [1.472, 2.885, 6.01], [2.457, 4.415, 12.596], [8.54, 0.778, 14.107], [6.114, 8.808, 11.528], [0.607, 7.782, 6.143], [2.539, 5.211, 11.22], [0.201, 0.11, 6.264], [9.308, 2.027, 14.766], [5.724, 4.545, 11.722], [2.298, 0.836, 12.509], [6.303, 2.394, 12.914], [5.183, 9.471, 12.628], [1.792, 2.91, 7.601], [9.182, 0.542, 5.952], [5.36, 5.931, 10.942], [7.805, 2.141, 9.457], [9.522, 5.233, 7.362], [6.356, 2.334, 10.159], [1.846, 1.999, 10.12], [10.381, 8.952, 8.698], [7.81, 1.194, 6.449], [5.103, 0.162, 6.485], [3.623, 8.076, 7.032], [0.205, 3.885, 9.367], [8.677, 1.273, 10.513], [5.194, 0.178, 8.093], [0.514, 9.245, 5.429], [6.644, 5.122, 7.036], [0.252, 3.848, 5.537], [9.777, 5.136, 5.775], [1.606, 8.486, 15.178], [3.786, 6.296, 11.227], [8.309, 4.967, 5.053], [2.486, 2.162, 19.535], [5.491, 8.315, 22.136], [5.492, 5.596, 21.952], [1.994, 6.851, 23.533], [1.993, 5.597, 21.952], [5.396, 2.238, 18.679], [8.878, 5.35, 19.661], [5.489, 1.595, 23.525], [7.22, 9.673, 20.36], [3.739, 0.302, 23.89], [3.808, 10.031, 20.243], [7.24, 9.433, 22.422], [0.241, 4.188, 22.439], [1.988, 3.07, 22.143], [3.931, 8.66, 18.643], [7.238, 2.743, 23.959], [8.988, 1.595, 23.528], [8.991, 3.074, 22.146], [6.185, 1.774, 15.921], [3.659, 3.152, 18.39], [8.986, 9.177, 18.179], [7.24, 7.997, 23.955], [1.984, 0.347, 21.938], [8.995, 5.602, 21.958], [8.988, 0.348, 21.939], [1.993, 8.317, 22.135], [7.666, 1.329, 18.989], [0.238, 2.742, 23.961], [5.489, 0.344, 21.938], [10.477, 6.6, 19.299], [3.741, 4.185, 22.432], [1.8, 0.351, 19.822], [0.233, 4.27, 20.253], [5.623, 5.621, 19.796], [3.742, 7.999, 23.954], [3.489, 6.04, 17.003], [7.147, 2.592, 17.382], [1.754, 5.573, 19.837], [7.361, 6.502, 18.986], [2.48, 7.104, 18.666], [5.492, 6.849, 23.534], [8.889, 4.294, 17.92], [2.167, 9.718, 18.196], [5.527, 9.848, 18.2], [7.238, 0.301, 23.894], [3.744, 5.554, 23.907], [4.808, 7.373, 19.834], [8.895, 3.53, 14.251], [0.051, 1.174, 19.051], [3.742, 9.434, 22.418], [7.202, 4.333, 20.353], [3.7, 4.527, 20.257], [7.242, 5.554, 23.912], [2.012, 7.194, 16.077], [8.992, 8.32, 22.144], [0.292, 9.466, 20.304], [9.016, 10.458, 19.672], [5.491, 3.07, 22.14], [0.249, 5.555, 23.915], [1.988, 1.595, 23.526], [2.169, 4.63, 18.047], [5.817, 0.495, 19.757], [8.808, 4.856, 15.821], [8.561, 6.76, 15.57], [0.243, 9.436, 22.42], [0.236, 0.301, 23.895], [8.994, 6.852, 23.54], [2.418, 1.251, 14.93], [7.24, 4.188, 22.437], [6.854, 4.266, 16.183], [3.739, 2.743, 23.955], [0.246, 7.998, 23.954], [0.326, 4.713, 15.82], [0.462, 1.84, 14.888], [4.135, 1.809, 14.313], [1.447, 7.74, 13.724], [9.014, 8.718, 14.004], [0.45, 2.914, 17.588], [2.588, 9.761, 14.996], [7.061, 9.144, 15.057], [1.854, 9.123, 11.902], [4.864, 4.893, 18.005], [0.477, 8.281, 17.997], [5.364, 3.535, 14.695], [8.92, 2.167, 16.406], [7.076, 8.138, 17.116], [4.672, 7.608, 17.014], [6.212, 0.412, 14.12], [10.219, 10.043, 11.85], [0.191, 8.96, 15.78], [1.672, 5.465, 14.338], [2.732, 2.205, 16.73]]}, "structure_after_r2SCAN": {"cell_angstrom": [10.5, 10.5, 29.0], "elements": "Si O O Si O O O O O O O O O O Si O O O O Si O Si O Si O O O Si O O Si O Si Si O O O O O Si O O Si Si Si Si Si O O O O O O Si Si O O O Si Si Si Si O O O O O O Si Si O O O O O Hf O O Hf Hf O O O Hf Hf O Hf O Hf O O Hf O O O O O O O O O O Hf Hf O Hf O Hf Hf Hf O O Hf O O O O O O O O Hf O O O O O O Hf O O Hf O Hf Hf O Hf O Hf Hf Hf O O O O O O O La La O O La O Sm Sm O La O Sm O O Sm O", "tags": "01100000110010110111111101010010011001101110101111100110110000110000011012222112121222122211122222122121112111112111221112112121122211112221212211111111111111111111", "positions_angstrom": [[5.218, 5.362, 7.804], [1.28, 6.127, 11.152], [8.28, 3.671, 9.174], [4.324, 3.213, 5.915], [1.137, 1.319, 5.731], [6.629, 0.207, 5.934], [0.399, 10.289, 7.885], [4.559, 6.758, 7.245], [2.737, 4.46, 9.657], [3.657, 4.829, 15.11], [2.836, 3.386, 5.273], [2.194, 7.564, 6.461], [0.698, 8.128, 9.857], [7.838, 1.337, 8.051], [1.708, 3.303, 9.153], [9.407, 6.061, 9.779], [4.456, 1.588, 6.044], [9.035, 9.372, 9.486], [6.328, 7.094, 11.483], [8.946, 10.186, 10.919], [5.545, 5.55, 9.357], [4.449, 9.809, 9.22], [3.53, 0.075, 10.317], [5.777, 2.853, 11.481], [0.028, 6.51, 5.313], [7.611, 9.52, 11.687], [10.154, 7.907, 7.466], [10.394, 6.87, 10.76], [5.563, 3.87, 5.039], [4.366, 4.037, 7.338], [3.014, 1.445, 11.138], [4.326, 9.26, 6.093], [7.028, 4.199, 5.741], [9.464, 4.718, 8.888], [9.689, 7.329, 12.073], [3.38, 8.829, 8.457], [7.637, 2.713, 5.949], [5.61, 8.99, 9.951], [4.222, 2.447, 11.327], [1.472, 2.885, 6.01], [2.458, 4.236, 12.39], [8.683, 0.655, 13.999], [6.149, 8.734, 11.472], [0.607, 7.782, 6.143], [2.592, 5.172, 11.122], [0.201, 0.11, 6.264], [9.474, 1.884, 14.673], [5.802, 4.496, 11.713], [2.356, 0.818, 12.466], [6.464, 2.305, 12.8], [5.15, 9.334, 12.543], [1.792, 2.91, 7.601], [9.182, 0.542, 5.952], [5.419, 5.874, 10.937], [7.846, 2.13, 9.451], [9.522, 5.233, 7.362], [6.373, 2.321, 10.078], [1.915, 2.021, 10.1], [10.381, 8.952, 8.698], [7.81, 1.194, 6.449], [5.103, 0.162, 6.485], [3.623, 8.076, 7.032], [0.248, 3.898, 9.378], [8.702, 1.252, 10.511], [5.194, 0.178, 8.093], [0.514, 9.245, 5.429], [6.644, 5.122, 7.036], [0.252, 3.848, 5.537], [9.777, 5.136, 5.775], [1.821, 8.383, 15.045], [3.849, 6.236, 11.232], [8.309, 4.967, 5.053], [2.647, 1.816, 19.351], [5.66, 7.948, 21.976], [5.662, 5.228, 21.791], [2.164, 6.483, 23.373], [2.163, 5.229, 21.791], [5.576, 1.971, 18.634], [9.043, 5.038, 19.573], [5.658, 1.228, 23.364], [7.376, 9.344, 20.2], [3.909, -0.066, 23.729], [3.973, 9.674, 20.11], [7.41, 9.065, 22.261], [0.411, 3.82, 22.279], [2.158, 2.703, 21.982], [4.094, 8.354, 18.495], [7.407, 2.375, 23.799], [9.157, 1.228, 23.367], [9.16, 2.706, 21.986], [6.307, 1.683, 15.899], [3.837, 2.836, 18.244], [9.085, 8.913, 18.007], [7.41, 7.629, 23.795], [2.154, -0.021, 21.778], [9.164, 5.234, 21.797], [9.157, -0.019, 21.778], [2.162, 7.95, 21.975], [7.835, 1.032, 18.859], [0.408, 2.374, 23.8], [5.659, -0.023, 21.777], [10.641, 6.259, 19.219], [3.91, 3.818, 22.271], [1.965, 0.016, 19.674], [0.408, 3.91, 20.101], [5.773, 5.278, 19.637], [3.912, 7.631, 23.794], [3.571, 5.764, 16.874], [7.334, 2.428, 17.364], [1.905, 5.24, 19.699], [7.534, 6.163, 18.858], [2.639, 6.788, 18.551], [5.661, 6.481, 23.374], [9.064, 3.97, 17.85], [2.355, 9.42, 18.04], [5.666, 9.571, 18.044], [7.407, -0.067, 23.734], [3.914, 5.186, 23.746], [4.997, 7.037, 19.65], [9.112, 3.413, 14.179], [0.217, 0.846, 18.945], [3.911, 9.066, 22.257], [7.358, 3.972, 20.183], [3.884, 4.181, 20.1], [7.411, 5.186, 23.751], [2.155, 7.071, 15.951], [9.161, 7.952, 21.983], [0.45, 9.118, 20.132], [9.168, 10.148, 19.53], [5.661, 2.702, 21.98], [0.418, 5.187, 23.754], [2.157, 1.228, 23.366], [2.337, 4.314, 17.933], [5.987, 0.188, 19.618], [9.016, 4.671, 15.808], [8.916, 6.613, 15.604], [0.412, 9.068, 22.259], [0.406, -0.067, 23.734], [9.163, 6.484, 23.38], [2.584, 1.094, 14.774], [7.41, 3.82, 22.276], [7.076, 4.147, 16.146], [3.908, 2.375, 23.795], [0.415, 7.63, 23.793], [0.517, 4.497, 15.858], [0.622, 1.682, 14.785], [4.298, 1.672, 14.19], [1.567, 7.658, 13.593], [9.195, 8.654, 13.994], [0.623, 2.594, 17.508], [2.855, 9.604, 14.794], [7.2, 8.911, 14.975], [1.974, 9.091, 11.86], [4.995, 4.59, 17.802], [0.602, 7.954, 17.812], [5.526, 3.492, 14.622], [9.056, 1.954, 16.295], [7.196, 7.842, 17.024], [4.798, 7.299, 16.856], [6.308, 0.266, 14.06], [10.27, 9.982, 11.799], [0.436, 8.962, 15.616], [1.649, 5.313, 14.171], [2.911, 1.959, 16.584]]}, "notes_on_the_results": {"known_limit": "Where our DFT code holds a lanthanide's 4f shell in the core, it uses pslibrary's PAW files with an added f projector. That projector was set by agreement with VASP, so a repeat in VASP isn't wholly independent. "}, "run_times": ["melt and quench of 2 cells with the learned potential PET-MAD, 64 runs (164 atoms): 2,513 to 6,662 s each on 4 vCPUs (AMD EPYC, Intel Xeon).", "r²SCAN relaxation in our DFT code, 128 runs (164 atoms): 166 to 1,082 s each on 16 vCPUs (AMD EPYC, Intel Xeon).", "HSE06 single point in our DFT code, 4 runs (164 atoms): 564 to 1,004 s each on 16 vCPUs (AMD EPYC, Intel Xeon)."]}